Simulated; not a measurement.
{"series": "on β-Si₃N₄(0001) with 6.0 NH₂ and 6.0 NH per nm²: first MMe₃ binds at N–H and loses Me as CH₄; and in this step the grafted group loses Me as CH₄ to another N–H", "what_changes": "the central atom M", "about": "These values are gathered from the members' own records, and the series may have further members that aren't given here. A pair of members is compared in the methods that have both. The methods disagree on it if two put it in opposite orders, each by more than any stated margin, and it's otherwise too close to tell if one is within that margin. Signs are counted likewise. A percentage is null where the mean size is within the margin. Agreement between methods doesn't show that they're right.", "quantities": [{"quantity": "the barrier from the lowest earlier minimum on the surface to the saddle, in eV", "methods_and_checks": ["Plane-wave PAW DFT on slabs in VASP 6.6.1, with no zero-point terms. A learned potential proposed the structures, r²SCAN+rVV10 converged them, and any other method is a single point on those. This sort of step missed our check against measurements. Against 4 measured apparent activation energies, of silanes with silica's OH and of water with Al–CH₃, with zero-point terms added, r²SCAN+rVV10 was off by 0.27 eV on average (31% of their mean size), and too low in 2. On the same structures the error was 0.26 eV (30%) in HSE06-D3(BJ), 0.28 eV (33%) in rev-vdW-DF2, 0.48 eV (56%) in RPBE. Of 5 differences over 0.3 eV between those cases, r²SCAN+rVV10 had the right sign in 3, and was off by 0.45 eV (55%) on average. One reference was measured in supercritical CO₂, and one is our slope through two measured rates. No barrier of a metal precursor, or on a nitride, was checked. As a rough test of energies, one molecule's ligand exchanges in r²SCAN+rVV10 released this share of a whole cycle's measured heat, which includes the film's condensation: 72% for Al₂O₃. These checks, and any counts of repeated searches, are from calculations in our DFT code, another code. On our DFT code's structures for 81 cases, VASP's barriers and energies differed from that code's by a mean 0.016 eV in r²SCAN+rVV10 (1.4% of their mean size), by 0.009 eV or less in HSE06-D3(BJ) and RPBE (under 1%), and by 0.031 eV in rev-vdW-DF2 (3%). In the 38 quickest of 64 cases that were repeated whole, r²SCAN+rVV10's values differed by a median 0.013 eV (1%). But three of those searches ended with another path or site, and had values up to fourfold, or 1.5 eV, apart. RPBE has no dispersion term, so can put a state that dispersion binds, as it does a large adsorbed molecule, far too high. The methods' agreement is therefore also counted without it. A value “on a cluster” is a hybrid's on the slab, corrected to the named method on a cluster that is cut from it, and so isn't independent of that hybrid's."], "members": [{"member": "Al", "note": "Its own record lists a doubt. Its path starts with a bond already parted, so its barrier may be only a later part's.", "r²SCAN+rVV10": 0.58, "HSE06-D3(BJ)": 0.63, "rev-vdW-DF2": 0.56, "RPBE": 0.54, "ωB97M-V on a cluster": 0.8}, {"member": "Ga", "note": "Its own record lists a doubt. Its step draws two distant sites together, and its energies may be far lower at a closer pair.", "r²SCAN+rVV10": 1.35, "HSE06-D3(BJ)": 1.42, "rev-vdW-DF2": 1.29, "RPBE": 1.22, "ωB97M-V on a cluster": 1.55}, {"member": "In", "r²SCAN+rVV10": 1.27, "HSE06-D3(BJ)": 1.35, "rev-vdW-DF2": 1.22, "RPBE": 1.23, "ωB97M-V on a cluster": 1.53}], "agreement": {"margin": 0.03, "all methods but RPBE and ωB97M-V on a cluster": {"on_each_member's_sign": {"agree": 3, "disagree": 0}, "on_each_pair's_order": {"agree": 3, "disagree": 0}}, "all methods": {"on_each_member's_sign": {"agree": 3, "disagree": 0}, "on_each_pair's_order": {"agree": 2, "disagree": 0, "too_close_to_tell": 1}}, "HSE06-D3(BJ) against r²SCAN+rVV10": {"on_each_member's_sign": {"agree": 3, "disagree": 0}, "on_each_pair's_order": {"agree": 3, "disagree": 0}, "mean_difference": 0.0667, "mean_absolute_difference_as_percent_of_the_mean_size": 6.2, "mean_absolute_difference_in_changes_between_members_as_percent_of_their_mean_size": 3.9}, "rev-vdW-DF2 against r²SCAN+rVV10": {"on_each_member's_sign": {"agree": 3, "disagree": 0}, "on_each_pair's_order": {"agree": 3, "disagree": 0}, "mean_difference": -0.0433, "mean_absolute_difference_as_percent_of_the_mean_size": 4.1, "mean_absolute_difference_in_changes_between_members_as_percent_of_their_mean_size": 5.2}, "RPBE against r²SCAN+rVV10": {"on_each_member's_sign": {"agree": 3, "disagree": 0}, "on_each_pair's_order": {"agree": 2, "disagree": 0, "too_close_to_tell": 1}, "mean_difference": -0.07, "mean_absolute_difference_as_percent_of_the_mean_size": 6.6, "mean_absolute_difference_in_changes_between_members_as_percent_of_their_mean_size": 11.7}, "ωB97M-V on a cluster against r²SCAN+rVV10": {"on_each_member's_sign": {"agree": 3, "disagree": 0}, "on_each_pair's_order": {"agree": 2, "disagree": 0, "too_close_to_tell": 1}, "mean_difference": 0.227, "mean_absolute_difference_as_percent_of_the_mean_size": 21.2, "mean_absolute_difference_in_changes_between_members_as_percent_of_their_mean_size": 7.8}}}, {"quantity": "the largest rise on the whole way from the reactants to the products, any desorption included, in eV", "methods_and_checks": ["Plane-wave PAW DFT on slabs in VASP 6.6.1, with no zero-point terms. A learned potential proposed the structures, r²SCAN+rVV10 converged them, and any other method is a single point on those. This sort of step missed our check against measurements. Against 4 measured apparent activation energies, of silanes with silica's OH and of water with Al–CH₃, with zero-point terms added, r²SCAN+rVV10 was off by 0.27 eV on average (31% of their mean size), and too low in 2. On the same structures the error was 0.26 eV (30%) in HSE06-D3(BJ), 0.28 eV (33%) in rev-vdW-DF2, 0.48 eV (56%) in RPBE. Of 5 differences over 0.3 eV between those cases, r²SCAN+rVV10 had the right sign in 3, and was off by 0.45 eV (55%) on average. One reference was measured in supercritical CO₂, and one is our slope through two measured rates. No barrier of a metal precursor, or on a nitride, was checked. As a rough test of energies, one molecule's ligand exchanges in r²SCAN+rVV10 released this share of a whole cycle's measured heat, which includes the film's condensation: 72% for Al₂O₃. These checks, and any counts of repeated searches, are from calculations in our DFT code, another code. On our DFT code's structures for 81 cases, VASP's barriers and energies differed from that code's by a mean 0.016 eV in r²SCAN+rVV10 (1.4% of their mean size), by 0.009 eV or less in HSE06-D3(BJ) and RPBE (under 1%), and by 0.031 eV in rev-vdW-DF2 (3%). In the 38 quickest of 64 cases that were repeated whole, r²SCAN+rVV10's values differed by a median 0.013 eV (1%). But three of those searches ended with another path or site, and had values up to fourfold, or 1.5 eV, apart. RPBE has no dispersion term, so can put a state that dispersion binds, as it does a large adsorbed molecule, far too high. The methods' agreement is therefore also counted without it. A value “on a cluster” is a hybrid's on the slab, corrected to the named method on a cluster that is cut from it, and so isn't independent of that hybrid's."], "members": [{"member": "Al", "note": "Its own record lists a doubt. Its path starts with a bond already parted, so its barrier may be only a later part's.", "r²SCAN+rVV10": 0.58, "HSE06-D3(BJ)": 0.63, "rev-vdW-DF2": 0.56, "RPBE": 0.54, "ωB97M-V on a cluster": 0.8}, {"member": "Ga", "note": "Its own record lists a doubt. Its step draws two distant sites together, and its energies may be far lower at a closer pair.", "r²SCAN+rVV10": 1.35, "HSE06-D3(BJ)": 1.42, "rev-vdW-DF2": 1.29, "RPBE": 1.22, "ωB97M-V on a cluster": 1.55}, {"member": "In", "r²SCAN+rVV10": 1.27, "HSE06-D3(BJ)": 1.35, "rev-vdW-DF2": 1.22, "RPBE": 1.23, "ωB97M-V on a cluster": 1.53}], "agreement": {"margin": 0.03, "all methods but RPBE and ωB97M-V on a cluster": {"on_each_member's_sign": {"agree": 3, "disagree": 0}, "on_each_pair's_order": {"agree": 3, "disagree": 0}}, "all methods": {"on_each_member's_sign": {"agree": 3, "disagree": 0}, "on_each_pair's_order": {"agree": 2, "disagree": 0, "too_close_to_tell": 1}}, "HSE06-D3(BJ) against r²SCAN+rVV10": {"on_each_member's_sign": {"agree": 3, "disagree": 0}, "on_each_pair's_order": {"agree": 3, "disagree": 0}, "mean_difference": 0.0667, "mean_absolute_difference_as_percent_of_the_mean_size": 6.2, "mean_absolute_difference_in_changes_between_members_as_percent_of_their_mean_size": 3.9}, "rev-vdW-DF2 against r²SCAN+rVV10": {"on_each_member's_sign": {"agree": 3, "disagree": 0}, "on_each_pair's_order": {"agree": 3, "disagree": 0}, "mean_difference": -0.0433, "mean_absolute_difference_as_percent_of_the_mean_size": 4.1, "mean_absolute_difference_in_changes_between_members_as_percent_of_their_mean_size": 5.2}, "RPBE against r²SCAN+rVV10": {"on_each_member's_sign": {"agree": 3, "disagree": 0}, "on_each_pair's_order": {"agree": 2, "disagree": 0, "too_close_to_tell": 1}, "mean_difference": -0.07, "mean_absolute_difference_as_percent_of_the_mean_size": 6.6, "mean_absolute_difference_in_changes_between_members_as_percent_of_their_mean_size": 11.7}, "ωB97M-V on a cluster against r²SCAN+rVV10": {"on_each_member's_sign": {"agree": 3, "disagree": 0}, "on_each_pair's_order": {"agree": 2, "disagree": 0, "too_close_to_tell": 1}, "mean_difference": 0.227, "mean_absolute_difference_as_percent_of_the_mean_size": 21.2, "mean_absolute_difference_in_changes_between_members_as_percent_of_their_mean_size": 7.8}}}, {"quantity": "the reaction energy, in eV", "methods_and_checks": ["Plane-wave PAW DFT on slabs in VASP 6.6.1, with no zero-point terms. A learned potential proposed the structures, r²SCAN+rVV10 converged them, and any other method is a single point on those. This sort of step missed our check against measurements. Against 4 measured apparent activation energies, of silanes with silica's OH and of water with Al–CH₃, with zero-point terms added, r²SCAN+rVV10 was off by 0.27 eV on average (31% of their mean size), and too low in 2. On the same structures the error was 0.26 eV (30%) in HSE06-D3(BJ), 0.28 eV (33%) in rev-vdW-DF2, 0.48 eV (56%) in RPBE. Of 5 differences over 0.3 eV between those cases, r²SCAN+rVV10 had the right sign in 3, and was off by 0.45 eV (55%) on average. One reference was measured in supercritical CO₂, and one is our slope through two measured rates. No barrier of a metal precursor, or on a nitride, was checked. As a rough test of energies, one molecule's ligand exchanges in r²SCAN+rVV10 released this share of a whole cycle's measured heat, which includes the film's condensation: 72% for Al₂O₃. These checks, and any counts of repeated searches, are from calculations in our DFT code, another code. On our DFT code's structures for 81 cases, VASP's barriers and energies differed from that code's by a mean 0.016 eV in r²SCAN+rVV10 (1.4% of their mean size), by 0.009 eV or less in HSE06-D3(BJ) and RPBE (under 1%), and by 0.031 eV in rev-vdW-DF2 (3%). In the 38 quickest of 64 cases that were repeated whole, r²SCAN+rVV10's values differed by a median 0.013 eV (1%). But three of those searches ended with another path or site, and had values up to fourfold, or 1.5 eV, apart. RPBE has no dispersion term, so can put a state that dispersion binds, as it does a large adsorbed molecule, far too high. The methods' agreement is therefore also counted without it. A value “on a cluster” is a hybrid's on the slab, corrected to the named method on a cluster that is cut from it, and so isn't independent of that hybrid's."], "members": [{"member": "Al", "note": "Its own record lists a doubt. Its path starts with a bond already parted, so its barrier may be only a later part's.", "r²SCAN+rVV10": -0.89, "HSE06-D3(BJ)": -0.87, "rev-vdW-DF2": -0.91, "RPBE": -1.6, "ωB97M-V on a cluster": -0.83}, {"member": "Ga", "note": "Its own record lists a doubt. Its step draws two distant sites together, and its energies may be far lower at a closer pair.", "r²SCAN+rVV10": -0.44, "HSE06-D3(BJ)": -0.44, "rev-vdW-DF2": -0.53, "RPBE": -1.23, "ωB97M-V on a cluster": -0.44}, {"member": "In", "r²SCAN+rVV10": -0.2, "HSE06-D3(BJ)": -0.19, "rev-vdW-DF2": -0.3, "RPBE": -0.93, "ωB97M-V on a cluster": -0.17}], "agreement": {"margin": 0.03, "all methods but RPBE and ωB97M-V on a cluster": {"on_each_member's_sign": {"agree": 3, "disagree": 0}, "on_each_pair's_order": {"agree": 3, "disagree": 0}}, "all methods": {"on_each_member's_sign": {"agree": 3, "disagree": 0}, "on_each_pair's_order": {"agree": 3, "disagree": 0}}, "HSE06-D3(BJ) against r²SCAN+rVV10": {"on_each_member's_sign": {"agree": 3, "disagree": 0}, "on_each_pair's_order": {"agree": 3, "disagree": 0}, "mean_difference": 0.01, "mean_absolute_difference_as_percent_of_the_mean_size": 2.0, "mean_absolute_difference_in_changes_between_members_as_percent_of_their_mean_size": 2.9}, "rev-vdW-DF2 against r²SCAN+rVV10": {"on_each_member's_sign": {"agree": 3, "disagree": 0}, "on_each_pair's_order": {"agree": 3, "disagree": 0}, "mean_difference": -0.07, "mean_absolute_difference_as_percent_of_the_mean_size": 13.7, "mean_absolute_difference_in_changes_between_members_as_percent_of_their_mean_size": 11.6}, "RPBE against r²SCAN+rVV10": {"on_each_member's_sign": {"agree": 3, "disagree": 0}, "on_each_pair's_order": {"agree": 3, "disagree": 0}, "mean_difference": -0.743, "mean_absolute_difference_as_percent_of_the_mean_size": 145.8, "mean_absolute_difference_in_changes_between_members_as_percent_of_their_mean_size": 11.6}, "ωB97M-V on a cluster against r²SCAN+rVV10": {"on_each_member's_sign": {"agree": 3, "disagree": 0}, "on_each_pair's_order": {"agree": 3, "disagree": 0}, "mean_difference": 0.03, "mean_absolute_difference_as_percent_of_the_mean_size": 5.9, "mean_absolute_difference_in_changes_between_members_as_percent_of_their_mean_size": 8.7}}}]}